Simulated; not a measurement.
{"subject": "Segregation of Y to the coincidence interface of Cu(111) with Ru(0001)", "series": ["Guests at the coincidence interface of Cu(111) with Ru(0001), in which the guest changes", "Y at the interfaces of Cu (fcc), in which the other material or the faces that meet changes"], "method": "Plane-wave PAW r²SCAN, at a cutoff of 450 eV, with no spin–orbit coupling, zero-point energy or entropy. The periodic cell has 139 sites and one guest for every 0.72 nm² of the interface, 9.1 Å from its images. Its size is fixed, and its second interface, whose atoms are held, is 14.7 Å away across the Cu. The learned potential PET-MAD proposed forms at the interface from 25 starts. r²SCAN relaxed 7 of those forms, mostly the likeliest to be lowest. The perfect crystal, in a cell of 108 sites, was searched likewise. The starts had the guest both on sites and in holes, and an atom that it replaces goes to the perfect crystal. A guest beside a vacancy wasn't tried, and a large one may lie lower there. Nor was it tried on the sites of the Ru or inside that, where it may lie lower. Relaxations ran to 0.015 eV/Å, looser than the program's default, on 6 k-points with a Gaussian smearing of 0.25 eV. Each energy is a single point on 35 k-points, at a smearing of 0.15 eV, with a search for lower electronic states, extrapolated to no smearing. In those the program solves a few k-points and interpolates to the rest, which isn't its default, and the search's trials take a coarser mesh. The other cells' meshes are about as dense. The other methods are such single points on r²SCAN's lowest structures, scaled to their own volume of Cu: PBEsol (360 eV, lengths × 0.9964) and RPBE (360 eV, lengths × 1.0269). Neighbours are an element's atoms up to 1.25 times as far as its nearest. A segregation energy is a form's energy less that of the guest's lowest form in the perfect crystal, so a negative one means that the interface binds it. Whether the guest would dissolve or precipitate isn't tested.", "known_errors": "In our tests on 6 cases at interfaces, twice the area moved the lowest segregation energy by 0.04 eV on average (8% of the mean size, and at most 0.11 eV), and the change in the work of separation by 0.07 eV on average (8% of the mean size, and at most 0.18 eV). Harder searches on other potentials found a form over 0.05 eV lower, in the bulk or at the interface, in none of 20 random cases, and on the faces in 4 of 20. None of those tests had a compound wire or SiO2. ", "lab_check": "Too few measurements could be compared to pass or fail our segregation energies at interfaces. Against the only one, a loosely measured enthalpy at Al's interface with Al₂O₃, r²SCAN bound the guest too weakly, by 57% of the measured size.", "clean_interface": {"method": "r²SCAN", "surface_cells_of_wire_and_partner": [13, 12], "angle_between_their_shortest_lattice_vectors_deg": 16.1, "wire_strain_percent": 0, "partner_principal_strains_percent": [-2.7, -2.7], "wire_thickness_A": 14.7, "partner_thickness_A": 8.7, "wire_atoms_in_a_full_layer": 13, "wire_atoms_added_at_the_interface": 0, "wires_outer_layers": [{"atoms": 13, "spacing_from_the_partners_first_layer_A": 2.29}], "pairs_across_the_interface": {"Cu-Ru": {"shortest_A": 2.47, "within_3.34_A": {"pairs_per_nm2": 58.4, "mean_A": 2.85}}}, "work_of_separation_J_m2": 3.27, "work_of_parting_one_layer_within_the_wire_J_m2": 3.22, "found_by": "learned potentials' searches over translations and the number of the wire's atoms, with the lowest forms relaxed in r²SCAN. The orientation and termination were chosen, and the interface was kept sharp."}, "in_the_perfect_crystal": [{"form": "in place of Cu", "r²SCAN": {"site_without_the_guest": {"neighbours": "12 Cu at a mean 2.53 Å", "Voronoi_volume_A3": 11.4}, "guest_to_neighbours_A": {"Cu": [2.68, 2.68, 2.68, 2.68, 2.68, 2.68, 2.68, 2.68, 2.68, 2.68, 2.68, 2.68]}, "guest_Voronoi_volume_A3": 13.6, "largest_move_of_the_host_A": 0.15, "guest_Bader_charge_e": 1.51}}], "at_the_interface": [{"form": "in place of Cu, 1.2 Å from the plane (the roomiest site)", "such_places_per_nm2": 4.17, "r²SCAN": {"site_without_the_guest": {"neighbours": "9 Cu at a mean 2.52 Å and 1 Ru at a mean 2.47 Å", "Voronoi_volume_A3": 12.2}, "guest_off_that_site_A": 0.36, "guest_to_neighbours_A": {"Ru": [2.48], "Cu": [2.7, 2.7, 2.7, 2.7, 2.71, 2.71, 2.73, 2.73, 2.74]}, "guest_Voronoi_volume_A3": 14.8, "largest_move_of_the_host_A": 0.44, "guest_Bader_charge_e": 1.51, "segregation_energy_eV": -0.87}}, {"form": "in place of Cu, 1.1 Å from the plane", "such_places_per_nm2": 4.17, "r²SCAN": {"site_without_the_guest": {"neighbours": "9 Cu at a mean 2.53 Å and 3 Ru at a mean 2.80 Å", "Voronoi_volume_A3": 12.2}, "guest_off_that_site_A": 0.53, "guest_to_neighbours_A": {"Ru": [2.5], "Cu": [2.67, 2.68, 2.68, 2.71, 2.72, 2.72, 2.72, 2.73, 2.75]}, "guest_Voronoi_volume_A3": 14.7, "largest_move_of_the_host_A": 0.71, "guest_Bader_charge_e": 1.51, "segregation_energy_eV": -0.62}}, {"form": "in place of Cu, 1.1 Å from the plane", "such_places_per_nm2": 4.17, "r²SCAN": {"site_without_the_guest": {"neighbours": "9 Cu at a mean 2.54 Å and 3 Ru at a mean 2.73 Å", "Voronoi_volume_A3": 12.2}, "guest_to_neighbours_A": {"Cu": [2.59, 2.66, 2.67, 2.69, 2.71, 2.71, 2.73, 2.73, 2.74], "Ru": [2.65, 2.89, 2.96]}, "guest_Voronoi_volume_A3": 14.3, "largest_move_of_the_host_A": 0.25, "guest_Bader_charge_e": 1.5, "segregation_energy_eV": -0.5}}, {"form": "in place of Cu, 1.1 Å from the plane", "such_places_per_nm2": 4.17, "r²SCAN": {"site_without_the_guest": {"neighbours": "9 Cu at a mean 2.54 Å and 3 Ru at a mean 2.81 Å", "Voronoi_volume_A3": 12.2}, "guest_off_that_site_A": 0.33, "guest_to_neighbours_A": {"Ru": [2.57, 2.94], "Cu": [2.62, 2.66, 2.66, 2.69, 2.71, 2.72, 2.73, 2.73, 2.73]}, "guest_Voronoi_volume_A3": 14.3, "largest_move_of_the_host_A": 0.58, "guest_Bader_charge_e": 1.5, "segregation_energy_eV": -0.42}}, {"form": "in place of Cu, 1.1 Å from the plane", "such_places_per_nm2": 1.39, "r²SCAN": {"site_without_the_guest": {"neighbours": "9 Cu at a mean 2.54 Å and 3 Ru at a mean 2.68 Å", "Voronoi_volume_A3": 12.0}, "guest_to_neighbours_A": {"Cu": [2.63, 2.64, 2.64, 2.7, 2.7, 2.7, 2.71, 2.72, 2.72], "Ru": [2.78, 2.8, 2.82]}, "guest_Voronoi_volume_A3": 14.1, "largest_move_of_the_host_A": 0.22, "guest_Bader_charge_e": 1.49, "segregation_energy_eV": -0.21}}, {"form": "in place of Cu, 3.2 Å from the plane", "such_places_per_nm2": 4.17, "r²SCAN": {"site_without_the_guest": {"neighbours": "12 Cu at a mean 2.54 Å", "Voronoi_volume_A3": 11.5}, "guest_to_neighbours_A": {"Cu": [2.63, 2.65, 2.66, 2.67, 2.67, 2.68, 2.69, 2.7, 2.71, 2.72, 2.73, 2.74]}, "guest_Voronoi_volume_A3": 13.7, "largest_move_of_the_host_A": 0.27, "guest_Bader_charge_e": 1.52, "segregation_energy_eV": -0.14}}, {"form": "in place of Cu, 3.3 Å from the plane (the tightest site)", "such_places_per_nm2": 1.39, "r²SCAN": {"site_without_the_guest": {"neighbours": "12 Cu at a mean 2.52 Å", "Voronoi_volume_A3": 11.3}, "guest_to_neighbours_A": {"Cu": [2.66, 2.66, 2.67, 2.67, 2.67, 2.67, 2.68, 2.68, 2.68, 2.68, 2.69, 2.69]}, "guest_Voronoi_volume_A3": 13.5, "largest_move_of_the_host_A": 0.23, "guest_Bader_charge_e": 1.51, "segregation_energy_eV": 0.09}}], "lowest_form": {"segregation_energy_eV": {"r²SCAN": -0.87, "PBEsol": -0.82, "RPBE": -0.81}, "agreement": "The methods agree on the sign. In r²SCAN, PBEsol and RPBE the interface binds the guest. They span 0.06 eV, or 7% of the largest."}, "cohesion": {"method": "The cell is parted between its two materials by 13 Å of vacuum, with a dipole correction, and relaxed. The change in the work of separation is the guest's energy on the faces less that in its lowest form at the interface (Rice and Wang's measure), so a positive one strengthens it and a negative one embrittles it. This is ideal brittle parting, with no plasticity, and it matters only as far as the guest gathers there. r²SCAN relaxed 4 of the potential's forms on the faces. The two materials stay joined at the cell's second interface.", "lab_check": "This sort missed its lab check, of the sign of a guest's effect on adhesion. With the guest in the lowest form that counted on either face, r²SCAN (in some cases r²SCAN+rVV10) had the right sign in 12 of 13 cases where it lowers a measured adhesion, and in 6 of 11 where it raises one (3 of 11 before we found values on oxides' faces unsound, and stopped counting them). With the guest kept on the wire's face those were 9 of 13 and 9 of 11. Most of the measurements are loose, and a bare face can be far more reactive than a real one.", "doubts": ["Some of these results are doubtful; see the notes after them."], "with_the_guest_on_the_face_of_the_wire": {"form": "in place of Cu, 0.9 Å beyond the outermost plane of the face of Cu", "r²SCAN": {"site_without_the_guest": {"neighbours": "9 Cu at a mean 2.52 Å"}, "guest_off_that_site_A": 0.91, "guest_to_neighbours_A": {"Cu": [2.76, 2.76, 2.76, 2.76, 2.77, 2.77, 3.23, 3.23, 3.24]}, "largest_move_of_the_host_A": 0.1, "guest_Bader_charge_e": 1.62, "change_in_work_function_eV": -1.02, "segregation_energy_eV": -1.71}, "change_in_work_of_separation_eV_per_guest": {"r²SCAN": -0.83, "PBEsol": -0.82, "RPBE": -0.32}, "at_this_coverage": {"r²SCAN": {"J_m2": -0.18, "percent_of_the_clean_work": -5.7}}, "agreement": "The methods agree on the sign. In r²SCAN, PBEsol and RPBE it lowers the work of this parting, which isn't the easiest. They span 0.51 eV, or 61% of the largest."}, "with_the_guest_on_the_face_of_the_other_material": {"form": "added, 2.2 Å beyond the outermost plane of the face of Ru", "r²SCAN": {"guest_to_neighbours_A": {"Ru": [2.67, 2.68, 2.68]}, "largest_move_of_the_host_A": 0.07, "guest_Bader_charge_e": 1.4, "change_in_work_function_eV": -2.06, "segregation_energy_eV": -2.29}, "change_in_work_of_separation_eV_per_guest": {"r²SCAN": -1.42, "PBEsol": -1.36, "RPBE": -0.94}, "at_this_coverage": {"r²SCAN": {"J_m2": -0.32, "percent_of_the_clean_work": -9.7}}, "agreement": "The methods agree on the sign. In r²SCAN, PBEsol and RPBE it lowers the work of separation of the interface. They span 0.48 eV, or 34% of the largest."}, "notes_on_the_results": {"doubts": ["The clean Cu parts more easily within itself, so this isn't where the joint would break, and its own atoms may also gain by staying on the other face."]}}, "structure": {"about": "The lowest form at the interface, relaxed in r²SCAN, in Å, from the guest outwards. The interface is normal to z.", "cell": [[8.849, 2.189, 0.0], [-6.32, 6.568, 0.0], [0.0, 0.0, 23.36]], "atoms": "Y 0.00 0.00 0.00; Ru -0.11 0.17 2.47; Cu -1.26 -2.38 -0.08; Cu 1.45 -2.27 -0.10; Cu 2.69 0.18 -0.13; Cu -1.47 2.26 -0.14; Cu -2.70 -0.09 -0.11; Cu 1.22 2.42 -0.17; Cu -1.32 0.74 -2.27; Cu 0.02 -1.56 -2.25; Cu 1.33 0.76 -2.27; Ru 0.48 -2.40 2.22; Ru 2.39 -0.63 2.22; Ru -2.02 -1.62 2.22; Ru 1.81 1.94 2.22; Ru -2.61 0.92 2.20; Ru -0.69 2.71 2.22; Cu -2.47 -1.49 -2.13; Cu -0.05 2.88 -2.17; Cu 2.53 -1.42 -2.14; Cu 3.78 -2.07 -0.03; Cu -3.81 2.13 -0.02; Cu -3.79 0.73 -2.16; Cu 2.55 2.91 -2.18; Cu 1.27 -3.68 -2.15; Cu -2.58 2.95 -2.17; Cu -1.27 -3.73 -2.14; Cu -1.24 -0.78 -4.24; Cu 0.02 1.42 -4.26; Cu 3.87 0.75 -2.17; Cu 1.29 -0.78 -4.25; Ru 0.96 -0.96 4.40; Ru -1.62 -0.21 4.42; Ru 0.32 1.66 4.40; Ru 3.04 -3.14 2.21; Ru -1.35 -4.21 2.22; Cu 5.12 0.00 -0.01; Ru -4.53 -0.95 2.21; Cu -5.15 0.11 -0.04; Cu -2.53 1.45 -4.27; Cu 2.59 1.42 -4.27; Cu 0.01 -3.01 -4.25; Ru -0.97 -2.75 4.35; Ru 2.84 0.89 4.34; Ru -2.21 2.36 4.35; Ru 4.95 -1.31 2.25; Cu 1.28 3.58 -4.22; Cu 5.06 -1.47 -2.12; Cu -3.74 -0.77 -4.21; Cu -1.26 3.61 -4.21; Cu -2.50 -2.98 -4.19; Cu 3.82 -0.77 -4.20; Cu 2.53 -2.95 -4.22; Ru 1.57 -3.49 4.35; Ru 3.47 -1.67 4.36; Ru -5.15 1.61 2.23; Ru -3.49 -2.02 4.37; Ru -4.11 0.53 4.35; Cu 0.04 -0.08 -6.30; Ru -0.11 0.18 6.51; Cu 6.20 -2.22 -0.01; Cu -6.28 2.26 -0.03; Cu -5.03 1.41 -4.23; Cu -1.23 2.13 -6.29; Cu -2.48 -0.07 -6.29; Cu 1.31 2.11 -6.29; Cu -1.23 -2.27 -6.27; Cu 2.57 -0.08 -6.28; Cu 1.29 -2.27 -6.29; Ru 2.41 -0.55 6.50; Ru 0.51 -2.39 6.52; Ru 1.79 2.00 6.50; Ru -2.01 -1.66 6.54; Ru -2.65 0.91 6.53; Ru -0.76 2.74 6.53; Cu -3.77 2.12 -6.30; Cu 3.82 -2.26 -6.27; Ru 6.00 -2.38 4.36; Ru 3.04 -3.11 6.51; Ru -1.39 -4.21 6.53; Ru -4.54 -0.91 6.51; Cu -4.99 -0.08 -6.29; Ru -6.65 1.26 4.34; Cu 5.10 -0.08 -6.26; Ru 4.93 -1.28 6.53; Cu -1.21 0.64 -8.34; Cu 1.32 0.62 -8.34; Ru -5.18 1.63 6.51; Cu 0.04 -1.57 -8.34; Ru 0.95 -0.92 8.62; Ru -1.57 -0.19 8.63; Ru 0.27 1.63 8.62; Cu 0.06 2.82 -8.33; Cu -2.48 -1.56 -8.31; Cu 2.56 -1.58 -8.34; Ru -0.94 -2.77 8.62; Ru 2.82 0.95 8.62; Cu -6.28 2.09 -6.29; Cu -2.48 2.82 -8.35; Cu -3.73 0.62 -8.35; Cu 2.60 2.79 -8.34; Cu 3.85 0.61 -8.33; Cu -1.21 -3.77 -8.31; Cu 6.36 -2.27 -6.26; Ru -2.26 2.39 8.64; Ru 3.45 -1.60 8.63; Ru 1.56 -3.49 8.64; Ru -3.47 -1.96 8.62; Ru -4.11 0.56 8.64; Cu 5.10 -1.57 -8.31; Cu -5.01 2.80 -8.35; Cu -1.22 -0.82 -10.37; Cu 0.09 1.34 -10.40; Cu 1.30 -0.86 -10.41; Ru 5.93 -2.37 8.62; Cu -2.46 1.34 -10.42; Cu 2.60 1.29 -10.40; Cu 0.06 -3.04 -10.38; Cu 0.03 -0.13 10.87; Ru -6.68 1.26 8.63; Cu -1.17 3.51 -10.37; Cu 1.38 3.50 -10.36; Cu -2.46 -3.06 -10.32; Cu -3.74 -0.89 -10.38; Cu 3.82 -0.91 -10.36; Cu -1.11 2.00 10.89; Cu 1.42 2.03 10.87; Cu 2.57 -3.07 -10.42; Cu 2.60 -0.25 10.87; Cu 1.33 -2.30 10.89; Cu -2.58 -0.18 10.92; Cu -1.26 -2.26 11.01; Cu -4.97 1.30 -10.42; Cu -3.71 2.01 10.86; Cu 3.95 -2.48 10.92; Cu -5.02 -0.23 10.89; Cu 5.08 -0.30 11.01; Cu -6.17 2.13 10.92; Cu 6.54 -2.35 11.01"}, "run_times": ["relaxations with the learned potential PET-MAD, which propose the guest's sites, 3 runs (108 to 139 atoms): 93 to 223 s each on 16 vCPUs (AMD EPYC, Intel Xeon).", "r²SCAN relaxation, 16 runs (108 to 139 atoms): 94 to 990 s each on 8 vCPUs (AMD EPYC, AMD EPYC 9755, Intel Xeon).", "r²SCAN single point, with a search for lower electronic states, in the DFT code, 10 runs (108 to 139 atoms): 354 to 2,225 s each on 16 vCPUs (AMD EPYC, Intel Xeon).", "PBEsol stresses of the perfect crystal, for its lattice, in the DFT code (1 atoms): 4 s on 16 vCPUs (AMD EPYC).", "PBEsol single point, with a search for lower electronic states, in the DFT code, 2 runs (108 atoms): 319 to 397 s each on 8 vCPUs (AMD EPYC, Intel Xeon).", "RPBE stresses of the perfect crystal, for its lattice, in the DFT code (1 atoms): 5 s on 16 vCPUs (AMD EPYC).", "RPBE single point, with a search for lower electronic states, in the DFT code, 2 runs (108 atoms): 466 to 495 s each on 8 vCPUs (AMD EPYC, Intel Xeon).", "PBEsol single point, with a search for lower electronic states, in the DFT code (139 atoms): 445 s on 16 vCPUs (AMD EPYC).", "PBEsol single point, with a search for lower electronic states, in the DFT code, 3 runs (139 to 140 atoms): 26 to 40 s each on one H100.", "RPBE single point, with a search for lower electronic states, in the DFT code (139 atoms): 529 s on 16 vCPUs (Intel Xeon).", "RPBE single point, with a search for lower electronic states, in the DFT code, 2 runs (139 atoms): 28 to 43 s each on one H200.", "r²SCAN relaxation, 5 runs (139 to 140 atoms): 254 to 830 s each on 16 vCPUs (AMD EPYC, Intel Xeon).", "r²SCAN single point, with a search for lower electronic states, in the DFT code, 4 runs (139 to 140 atoms): 81 to 101 s each on one H100.", "PBEsol single point, with a search for lower electronic states, in the DFT code (139 atoms): 40 s on one H200.", "RPBE single point, with a search for lower electronic states, in the DFT code, 2 runs (139 to 140 atoms): 44 to 45 s each on one H100."]}